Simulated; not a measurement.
{"formula": "NaNb2O4(AsO4)", "space_group": "P2_1/c", "property": "spin–orbit splittings at the band edges", "method": {"name": "r²SCAN with spin–orbit coupling", "program": "dft", "known_error": "In our tests on 11 semiconductors with no atom heavier than tellurium, r²SCAN's split-off energies were typically 5% under the measured ones (in Carrier and Wei, arXiv:cond-mat/0403409), while its gaps are usually too narrow, and its spin splittings have had only one test against measurement (Sakano et al., arXiv:1205.3005)."}, "notes": ["The bands, and so the gap, were made self-consistent with spin–orbit coupling, with no atom moved.", "The crystal has an inversion, which with time reversal keeps every level twofold, so no band's spins are split.", "Coordinates of k are in the reciprocal axes of the conventional cell.", "The remaining notes are on the crystal's structure and ground state.", "In a wide-gap oxide of Ti, V, Nb, Ta, Mo or W, the gap in r²SCAN is typically 0 to 15% below the measured edge of absorption, by our tests."], "values": {"r²SCAN_gap_without_the_coupling_eV": 3.38, "r²SCAN_gap_with_the_coupling_eV": 3.38, "valence_top_at": "zone-boundary point k = (0, 0.5, 0)", "conduction_bottom_at": "near k = (0.1, 0, 0.19)", "valence_spin_splitting_meV": 0, "valence_spin_splitting_coefficient_α_eV_Å": 0, "conduction_spin_splitting_meV": 0, "conduction_spin_splitting_coefficient_α_eV_Å": 0}, "structure": {"cell": {"a": 4.904, "b": 8.568, "c": 15.104, "beta": 100.26}, "sites": [["Na", "4e", 0.0379, 0.0213, 0.1185], ["Nb", "4e", 0.0434, 0.0725, 0.6397], ["Nb", "4e", 0.4457, 0.2085, 0.4812], ["As", "4e", 0.3913, 0.7382, 0.2338], ["O", "4e", 0.1538, 0.1088, 0.3904], ["O", "4e", 0.1762, 0.6218, 0.7578], ["O", "4e", 0.199, 0.716, 0.9326], ["O", "4e", 0.2728, 0.5565, 0.2462], ["O", "4e", 0.2716, 0.123, 0.0033], ["O", "4e", 0.2939, 0.2434, 0.2014], ["O", "4e", 0.3116, 0.0478, 0.562], ["O", "4e", 0.395, 0.7172, 0.6243]], "relaxed_in": "r²SCAN", "starting_structure": "a calculated one from the Materials Project"}, "ground_state": {"method": "r²SCAN", "program": "dft", "energy_above_hull_meV_per_atom": 0, "magnetic_order": "none"}, "notes_on_the_results": {"notes": ["Without the coupling, neither edge is a threefold level that lies clear of the other bands, so no split-off energy is given."]}, "run_times": {"this_property": ["r²SCAN+SOC single point with band energies (48 atoms, 16 k-points, with a search for the band edges over many further k-points): 32 s on 16 vCPUs (AMD EPYC)."]}}